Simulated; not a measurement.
{"formula": "CoSn", "space_group": "C2/m", "property": "magnetic ground state among collinear orders", "method": {"name": "r²SCAN", "program": "dft", "known_error": "On metals of V to Ni other than oxides and halides in our tests, it told rightly whether a magnet has a net moment or is an antiferromagnet in 82 of 96, made strong magnets' net moments 14% too large on average, and gave moments to 13 of 22 that have no magnetic order. Its competing phases and elements may have used one too. Put on one zero, their energies agreed within 0.13 meV per atom in nine of ten, but about one magnetic run in fifty ended in another state."}, "notes": ["The moments are spins alone, and a site's is that within a sphere whose radius is about 0.4 of its atom's shortest bond.", "A label such as Co1 counts that element's sites, in the structure's order.", "The values with spin–orbit coupling rest on a further run, with no atom moved and the spins started along c. All the others leave it out.", "r²SCAN puts the magnetic metals Cr, Fe and Co too low in energy beside many of their compounds, so one that has been made can seem unstable, most of all where that element is among its competing phases. r²SCAN puts grey tin, the reference for Sn, about 0.1 eV per atom too far below white tin, the metal (against the real difference in Mehl et al., arXiv:2010.07168). So a metal's formation energy can be about 0.1 eV too high for each Sn atom, as our fit to measured intermetallics also finds, with a wide scatter. That changes its energy above the hull only where elemental Sn is a competing phase.", "r²SCAN can give a metal moments that are too large, or that the real one lacks, and can choose the wrong order."], "caution": "Some of these results are doubtful; see the notes after them.", "values": {"magnetic_order": "antiferromagnetic", "kind_of_order_is_decided_in_this_method": false, "net_moment_μB_per_formula_unit": 0.0, "site_moments_μB": {"Co1": [0.35, -0.35], "Co2": [0.95, -0.95], "Co3": [1.45, -1.45]}, "with_spin_orbit": {"sizes_of_spin_moments_μB": {"Co": {"from": 0.33, "to": 1.44}}}, "without_it_on_the_same_k_points": {"sizes_of_spin_moments_μB": {"Co": {"from": 0.32, "to": 1.45}}}, "list_of_orders": [{"order": "parallel spins", "energy_meV_per_magnetic_atom": 0}, {"order": "the ground state's order (spins opposed in half of the Co3–Co3 pairs at 2.56 Å, none of the Co1–Co2 pairs at 2.61 Å and none of the Co1–Co3 pairs at 2.92 Å)", "energy_meV_per_magnetic_atom": 12.8}, {"order": "spins opposed in none of the Co3–Co3 pairs at 2.56 Å, half of the Co1–Co2 pairs at 2.61 Å and none of the Co1–Co3 pairs at 2.92 Å", "energy_meV_per_magnetic_atom": 24}, {"order": "spins opposed in all of the Co3–Co3 pairs at 2.56 Å, none of the Co1–Co2 pairs at 2.61 Å and none of the Co1–Co3 pairs at 2.92 Å", "energy_meV_per_magnetic_atom": 55}]}, "structure": {"cell": {"a": 12.673, "b": 4.082, "c": 5.228, "beta": 102.58}, "sites": [["Co", "2a", 0, 0, 0], ["Co", "2c", 0, 0, 0.5], ["Co", "4i", 0.2122, 0, 0.3616], ["Sn", "4i", 0.1772, 0, 0.8367], ["Sn", "4i", 0.4278, 0, 0.7072]], "relaxed_in": "r²SCAN", "starting_structure": "a calculated one from the Alexandria database"}, "ground_state": {"method": "r²SCAN", "program": "dft", "energy_above_hull_meV_per_atom": 90}, "notes_on_the_results": {"notes": ["By their coarse meshes of k-points, the list's energies can be several meV off.", "Another structure of this formula, one from the Materials Project in space group P6/mmm, lies 24 meV per atom below the crystal.", "The magnetic order is undecided, since the lowest states are too close to rank with confidence. One of them has a net moment of 0.9 μB per formula unit, and the values are for another. Spins are opposed in half of the Co3–Co3 pairs at 2.56 Å and in none of the Co2–Co3 pairs at 2.93 Å.", "This is the lowest state found from 14 collinear starts. The list's distances and energies, per magnetic atom, are from rougher runs with fewer k-points, on the structure relaxed from parallel spins. With the two compared states relaxed and with the full k-points, this state lies 3.3 meV per magnetic atom below parallel spins. The list leaves out further states, from +25 up. The atoms that count as magnetic here are 3/4 of the Co.", "In its magnetic order, a distortion strains the crystal by up to 0.6% and shifts atoms by up to 0.08 Å, which is averaged out in the structure that is given."]}}